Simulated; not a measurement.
{"formula": "ZrFe6Ge6", "space_group": "P6/mmm", "property": "orbital make-up of the electronic states", "method": {"name": "r²SCAN, with Löwdin's projections of the states", "program": "our DFT code", "known_error": "In our tests on 61 crystals, our DFT code and VASP agreed within 0.05 eV on a centre and 1 point on a share nine times in ten, but another choice of orbitals often changes a share by 10 to 60% of itself, and typically moves a centre by 0.1 eV, or by 0.3 for an early metal's d and 0.7 for a metal's p."}, "notes": ["Our DFT code projects the states on free atoms' orbitals, made orthogonal by Löwdin's method, and our own script averages over energy, so counts and shares are approximate.", "A shell's centre is the mean energy of the middle 80% of its filled states, over all its element's atoms, and its marks are the means around their 10% and 90% points. Its count includes its share of the bonds, so a formally empty shell has one too.", "Energies are from the Fermi level, and states are counted down to −12 eV, or −17 for Zr 4d, Ge 4s and Ge 4p. A shell may have gaps between its marks, so its centre is a mean and needn't be a level. Weight in a distant band can pull a mark far out, and the centre too.", "Densities of states are of both spins, and are converged to about 5%, except beside narrow peaks and in dips. Those at the Fermi level are averaged over about 0.1 eV, so beside a steep edge they take in its tail.", "The rest of the states lies in shells that aren't named, such as most elements' outer s, or in no orbital, as between the atoms. Most metals' empty p shells aren't projected on, so their neighbours' counts and shares take in part of that weight.", "The remaining notes are on the crystal's structure and ground state.", "r²SCAN can give a metal moments that are too large, or that the real one lacks, and can choose the wrong order."], "structure": {"cell": {"a": 5.071, "c": 8.114}, "sites": [["Zr", "1a", 0, 0, 0], ["Fe", "6i", 0.5, 0, 0.2504], ["Ge", "2c", "1/3", "2/3", 0], ["Ge", "2d", "1/3", "2/3", 0.5], ["Ge", "2e", 0, 0, 0.339]], "relaxed_in": "r²SCAN", "starting_structure": "a calculated one from the Materials Project"}, "values": {"filled_shells": {"Zr 4d": {"electrons_per_atom": 3.3, "centre_eV": -2.52, "lower_mark_eV": -7.6, "upper_mark_eV": -0.2}, "Fe 3d": {"electrons_per_atom": 6.8, "centre_eV": -2.89, "lower_mark_eV": -5.0, "upper_mark_eV": -1.0}, "Ge 4s": {"electrons_per_atom": 1.4, "centre_eV": -9.31, "lower_mark_eV": -11.9, "upper_mark_eV": -4.2}, "Ge 4p": {"electrons_per_atom": 3.0, "centre_eV": -4.08, "lower_mark_eV": -8.2, "upper_mark_eV": -1.3}}, "states_at_the_fermi_level_per_eV_per_atom": 0.19, "mean_states_per_eV_per_atom_in_ranges_from_the_fermi_level": {"−1.5 to 0 eV": 0.58, "−0.3 to 0 eV": 0.49, "0 to 0.3 eV": 0.15, "0 to 1.5 eV": 0.7}, "shares_at_the_fermi_level_percent": {"Fe 3d": 51, "Zr 4d": 23, "Ge 4p": 19, "Ge 4s": 3, "the rest": 5}, "states_at_the_fermi_level_per_eV_per_atom_of_its_element": {"Zr 4d": 0.57, "Fe 3d": 0.21, "Ge 4s": 0.012, "Ge 4p": 0.077}}, "ground_state": {"method": "r²SCAN", "program": "our DFT code", "energy_above_hull_meV_per_atom": 0, "magnetic_order": "antiferromagnetic"}, "notes_on_the_results": {"notes": ["Within 1.5 eV of the Fermi level the density of states, per eV and atom and averaged over about 0.1 eV, is highest (1.23) at +1.25 eV. Within 1.5 eV of the Fermi level it is lowest (0.13) at +0.10 eV."]}, "run_times": {"this_property": ["Our DFT code, r²SCAN single point with density of states (13 atoms, 320 k-points, 1,800-point k-mesh for the density of states, spin-polarised): 52 s on 16 vCPUs (AMD EPYC)."]}}